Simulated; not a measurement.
{"step": "CHCHC(C)O* + O* → CCHC(C)O* + OH*", "face": "Mo(321)", "about": "Part of a network of reactions for the thermal atomic layer deposition of Mo on itself. The slab was cut from the crystal at rev-vdW-DF2's lattice (a = 3.149 Å), and is 8.2 Å thick, with its lowest 45% of atoms held. It has narrow (110) terraces, between close-packed steps. In rev-vdW-DF2's tests of this slab with Cl, CO and an adatom, a finer k-mesh than the energies' moved an energy of adsorption by up to 0.02 eV (0.9%), a wider cell (where the site was the same) by 0.010 eV (0.5%), and more held layers by 0.007 eV (0.4%), where the percentages are of those energies' mean size.", "method": "Plane-wave PAW DFT in our DFT code. rev-vdW-DF2 made the structures and vibrations, from starts that learned potentials proposed, and r²SCAN+rVV10, optB88-vdW and RPBE are single points on those structures. optB88-vdW is close kin to rev-vdW-DF2, so their agreement shows little, and RPBE has no dispersion, so it binds large fragments too weakly. A star marks what is adsorbed. Each fragment is alone in its cell on a clean face, where a film that grows is crowded and rough. Energies are electronic, with no zero-point energy unless they say so. The slab is Mo66, with its lowest 30 atoms held, in a cell of 1.11 nm² by 25 Å, with a dipole correction. Its k-mesh is 2×2 shifted for structures and 3×3 for energies, which are extrapolated from a Gaussian smearing of 0.2 eV. Each energy had a search for lower electronic states. rev-vdW-DF2's also tested for a magnet, and the other methods have spin only where it found one. Wavenumbers are with the slab held still, so by the reduced mass the stretch of a bond to one of its atoms is too low, by up to about half where that atom is much the lighter. Reactants and products are each at their lowest found, and apart, from runs that aren't among those timed here. Atoms count as bonded within 1.22 times the sum of their covalent radii plus 0.1 Å, and hollows of different stacking aren't told apart.", "search": "The learned potential PET-MAD began 18 scans and 40 guesses with the bonds half made, and refined the lowest, which it also tried at 24 other places. Another learned potential climbed from 32 copies of the lowest tops. DFT tried 2 of the lowest paths, and a lower one may exist. Moves between sites and conformers are taken to be faster than the step. One calculator jumped between all these structures, which is the likely cause of any warning on its trajectory's energy.", "known_errors": ["Against 15 barriers of small molecules on Ru, Rh, Ir and NiAl, derived from measurements (three are those of functionals that match molecular beams, one of them RPBE), the mean absolute error was 0.41 eV (46% of the mean size) in rev-vdW-DF2, 0.50 (55%) in r²SCAN+rVV10, 0.35 (39%) in optB88-vdW and 0.16 (18%) in RPBE. On average rev-vdW-DF2 put the 7 from the gas 0.56 eV (77%) too low, the 5 splittings on the surface 0.29 eV (31%) too low and the 3 recombinations 0.28 eV (22%) too high. In rev-vdW-DF2, 29 differences between them of over 0.2 eV (0.87 on average) were 58% off, and 86% had the right sign. So rev-vdW-DF2 missed our pass mark (0.2 eV and 25%, with differences under 50% off and 85% right in sign). RPBE met it. Trends between faces are barely tested. No measured case had a halogen, a precursor or a large ligand, or was on Mo or a silicide.", "A random 162 steps were searched again on PET-MAD alone, about three times as hard and from another seed. In rev-vdW-DF2 its top was over 0.1 eV lower (about 14% of a typical barrier) in 24, and that much higher in 11. Only 10 of the lower ones were converged saddles that lead to the products, and those were at most 0.5 eV lower.", "As a test of the program alone, VASP made r²SCAN+rVV10 single points on the same structures for 1099 steps of smaller fragments without spin. Its barriers differed from our DFT code's by a mean 0.004 eV (0.6% of their mean size), and by at most 0.03."], "outcome": "The top is a saddle that was converged on DFT's forces, with a negative curvature along its mode. DFT relaxations from its two sides gave the structures before and after it. Those could stop at 0.05 eV/Å, so either may be a shelf and no true minimum.", "top_above_the_reactants_eV": {"rev-vdW-DF2": 1.26, "r²SCAN+rVV10": 1.3, "optB88-vdW": 1.32, "RPBE": 1.28, "range": "0.06 eV, 5% of their mean size (0.06 eV without RPBE)"}, "reaction_energy_eV": {"rev-vdW-DF2": 0.45, "r²SCAN+rVV10": 0.44, "optB88-vdW": 0.44, "RPBE": 0.29, "range": "0.16 eV, 40% of their mean size (0.01 eV without RPBE)", "signs": "agree"}, "rates": {"about": "By transition-state theory, at kT/h over the highest in free energy of the top and the two sides, with no tunnelling, diffusion or count of equivalent paths. Where two fragments meet, a constant is per site, and is to be multiplied by both coverages. The adsorbate's atoms vibrate harmonically on a rigid slab, with imaginary modes and those under 50 cm⁻¹ raised to that, which understates the entropy of what is loosely bound.", "°C": [200, 300, 400], "forward": {"rev-vdW-DF2_zero_point_change_to_the_top_eV": -0.12, "rev-vdW-DF2_prefactor_over_the_top_at_300_°C_per_s": "8.4e+12", "log10_rate_constant_per_s": {"rev-vdW-DF2": [0.8, 3.0, 4.5], "r²SCAN+rVV10": [0.3, 2.6, 4.2], "optB88-vdW": [0.1, 2.4, 4.0], "RPBE": [0.5, 2.7, 4.3], "range": [0.7, 0.6, 0.5], "range_without_RPBE": [0.7, 0.6, 0.5]}}, "backward": {"rev-vdW-DF2_zero_point_change_to_the_top_eV": -0.14, "rev-vdW-DF2_prefactor_over_the_top_at_300_°C_per_s": "3.4e+12", "log10_rate_constant_per_s": {"rev-vdW-DF2": [5.3, 6.6, 7.5], "r²SCAN+rVV10": [4.8, 6.2, 7.2], "optB88-vdW": [4.6, 6.0, 7.0], "RPBE": [3.4, 5.0, 6.2], "range": [1.9, 1.6, 1.3], "range_without_RPBE": [0.7, 0.6, 0.5]}}}, "in_rev-vdW-DF2": {"apart": {"CHCHC(C)O*": "C to 3 Mo (×2); C to 2 Mo; O to 2 Mo; C to 1 Mo; H to 1 Mo", "O*": "O to 3 Mo", "CCHC(C)O*": "C to 3 Mo (×2); C to 1 Mo; C to 2 Mo; O to 2 Mo", "OH*": "O to 2 Mo"}, "along_the_path": {"before": {"eV_against_the_top_on_the_structures_mesh": -1.14, "parting_C6–H7_Å": 1.14, "forming_H7–O8_Å": 2.45, "bonded": "C to 3 Mo (×2); C to 2 Mo; O to 2 Mo; C to 1 Mo; H to 1 Mo; O to 3 Mo"}, "top": {"eV_against_the_top_on_the_structures_mesh": 0.0, "parting_C6–H7_Å": 1.55, "forming_H7–O8_Å": 1.25, "bonded": "C to 3 Mo (×2); C to 2 Mo; O to 2 Mo; C to 1 Mo; H to 1 Mo; O to 3 Mo"}, "after": {"eV_against_the_top_on_the_structures_mesh": -0.87, "parting_C6–H7_Å": 3.91, "forming_H7–O8_Å": 0.97, "bonded": "C to 3 Mo (×2); C to 2 Mo; O to 2 Mo (×2); C to 1 Mo"}}, "at_the_top": {"bonds_to_the_slab_Å": {"C1–Mo(s)": [2.04, 2.19, 2.2], "C2–Mo(s)": [2.33, 2.57], "O3–Mo(s)": [2.16, 2.18], "C4–Mo(s)": [2.49], "C6–Mo(s)": [2.12, 2.16, 2.27], "H7–Mo(s)": [2.0], "O8–Mo(s)": [2.1, 2.12, 2.27]}, "own_bonds_Å": {"C1–C2": 1.43, "C2–O3": 1.39, "C2–C4": 1.47, "C4–H5": 1.1, "C4–C6": 1.46, "H7–O8": 1.25}, "bader_charge_e": -3.21, "bader_charges_e": {"C1": -0.83, "C2": 0.38, "O3": -1.08, "C4": -0.15, "H5": 0.06, "C6": -0.86, "H7": 0.4, "O8": -1.12}, "work_function_eV": {"clean": 4.45, "with_it": 4.54}, "d_band_centre_of_the_bonded_atoms_when_clean_eV": -0.19, "largest_move_of_a_slab_atom_Å": 0.13, "wavenumbers_cm-1": "1506i 217 253 278 298 329 370 381 418 419 456 488 514 564 606 710 840 888 1052 1102 1214 1237 1444 2985", "structure_Å": "C1 0.00 0.00 0.27; C2 -1.20 -0.25 1.01; O3 -1.58 -1.50 1.50; C4 -2.16 0.85 1.21; H5 -2.74 0.87 2.14; C6 -1.86 2.06 0.45; H7 -1.44 3.37 1.17; O8 -0.92 4.51 1.17; Mo(s) -1.13 -0.46 -1.55; Mo(s) -0.09 1.97 -0.72; Mo(s) 1.83 0.08 -0.64; Mo(s) -3.15 -1.13 0.06; Mo(s) -1.09 -3.07 0.06; Mo(s) -3.06 1.49 -1.39; Mo(s) -2.17 3.90 -0.62; Mo(s) -1.21 6.31 0.07; Mo(s) 0.84 4.29 0.04"}}, "run_times": ["a search for a fragment's poses with the learned potential PET-MAD (73 atoms): 420 s on 16 vCPUs (AMD EPYC).", "a search for a step's saddles with the learned potential PET-MAD (74 atoms): 1,205 s on 16 vCPUs (AMD EPYC).", "rev-vdW-DF2 search for a saddle and its ends in our DFT code, with the learned potential PET-MAD choosing the steps (74 atoms): 1,450 s on 16 vCPUs (Intel Xeon).", "rev-vdW-DF2 relaxation of a slab in our DFT code (66 atoms): 29 s on 16 vCPUs (AMD EPYC).", "rev-vdW-DF2 single point on a slab in our DFT code, with a search for lower electronic states, 3 runs (66 to 74 atoms): 16 to 804 s each on 16 vCPUs (AMD EPYC, Intel Xeon).", "r²SCAN+rVV10 single point on a slab in our DFT code, with a search for lower electronic states, 2 runs (66 to 74 atoms): 117 to 434 s each on 16 vCPUs (AMD EPYC, Intel Xeon).", "optB88-vdW single point on a slab in our DFT code, with a search for lower electronic states, 2 runs (66 to 74 atoms): 36 to 77 s each on 16 vCPUs (AMD EPYC, Intel Xeon).", "RPBE single point on a slab in our DFT code, with a search for lower electronic states, 2 runs (66 to 74 atoms): 34 to 70 s each on 16 vCPUs (AMD EPYC, Intel Xeon).", "searches for saddles and their ends with a learned potential, and not DFT (74 atoms): 20 s on one shared H100.", "rev-vdW-DF2 force constants of an adsorbate by finite differences in our DFT code, 2 runs (74 atoms): 747 to 1,389 s each on 16 vCPUs (Intel Xeon)."]}